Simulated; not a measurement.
{"formula": "La3Mg3AuTl2", "space_group": "P-62m", "property": "orbital make-up of the electronic states", "method": {"name": "r²SCAN, with Löwdin's projections of the states", "program": "our DFT code", "known_error": "In our tests on 61 crystals, our DFT code and VASP agreed within 0.05 eV on a centre and 1 point on a share nine times in ten, but another choice of orbitals often changes a share by 10 to 60% of itself, and typically moves a centre by 0.1 eV, or by 0.3 for an early metal's d and 0.7 for a metal's p."}, "notes": ["Our DFT code projects the states on free atoms' orbitals, made orthogonal by Löwdin's method, and our own script averages over energy, so counts and shares are approximate.", "A shell's centre is the mean energy of the middle 80% of its filled states, over all its element's atoms, and its marks are the means around their 10% and 90% points. Its count includes its share of the bonds, so a formally empty shell has one too.", "Energies are from the Fermi level, and states are counted down to −12 eV, or −17 for La 5d, Tl 6s and Tl 6p. A shell may have gaps between its marks, so its centre is a mean and needn't be a level. Weight in a distant band can pull a mark far out, and the centre too.", "Densities of states are of both spins, and are converged to about 5%, except beside narrow peaks and in dips. Those at the Fermi level are averaged over about 0.1 eV, so beside a steep edge they take in its tail.", "The rest of the states lies in shells that aren't named, such as most elements' outer s, or in no orbital, as between the atoms. Most metals' empty p shells aren't projected on, so their neighbours' counts and shares take in part of that weight.", "The d shell of La is wide enough to take in part of the neighbours' states, so its weight in the filled states and at the Fermi level can be too high.", "The f shell of La is empty in the free atom, so its count is mixed in from other states, and its weight in the filled states and at the Fermi level depends much on the projection.", "These states are calculated without spin–orbit coupling, which would split Au 5d and Tl 6p."], "values": {"filled_shells": {"La 5d": {"electrons_per_atom": 2.3, "centre_eV": -1.44, "lower_mark_eV": -5.6, "upper_mark_eV": -0.1}, "La 4f": {"electrons_per_atom": 0.1, "centre_eV": -1.08, "lower_mark_eV": -5.0, "upper_mark_eV": -0.1}, "Au 5d": {"electrons_per_atom": 9.6, "centre_eV": -4.7, "lower_mark_eV": -4.9, "upper_mark_eV": -4.5}, "Tl 6s": {"electrons_per_atom": 1.4, "centre_eV": -6.6, "lower_mark_eV": -7.2, "upper_mark_eV": -4.6}, "Tl 6p": {"electrons_per_atom": 2.7, "centre_eV": -1.17, "lower_mark_eV": -2.8, "upper_mark_eV": -0.2}}, "states_at_the_fermi_level_per_eV_per_atom": 0.94, "mean_states_per_eV_per_atom_in_ranges_from_the_fermi_level": {"−1.5 to 0 eV": 0.75, "−0.3 to 0 eV": 1.07, "0 to 0.3 eV": 0.53, "0 to 1.5 eV": 0.57}, "shares_at_the_fermi_level_percent": {"La 5d": 49, "Tl 6p": 25, "La 4f": 4, "Au 5d": 1, "the rest": 22}, "states_at_the_fermi_level_per_eV_per_atom_of_its_element": {"La 5d": 1.37, "La 4f": 0.1, "Au 5d": 0.05, "Tl 6s": 0.015, "Tl 6p": 1.04}}, "structure": {"cell": {"a": 7.804, "c": 4.715}, "sites": [["La", "3f", 0.407, 0, 0], ["Mg", "3g", 0.7698, 0, 0.5], ["Au", "1a", 0, 0, 0], ["Tl", "2d", "1/3", "2/3", 0.5]], "relaxed_in": "r²SCAN", "starting_structure": "a calculated one from the Open Quantum Materials Database"}, "ground_state": {"method": "r²SCAN", "program": "our DFT code", "energy_above_hull_meV_per_atom": 5, "magnetic_order": "none"}, "notes_on_the_results": {"notes": ["Within 1.5 eV of the Fermi level the density of states, per eV and atom and averaged over about 0.1 eV, is highest (1.10) at −0.10 eV. It stays above half of that from −0.93 to +0.13 eV. Within 1.5 eV of the Fermi level it is lowest (0.25) at +0.50 eV."]}, "run_times": {"this_property": ["Our DFT code, r²SCAN single point with density of states (9 atoms, 288 k-points, 1,400-point k-mesh for the density of states): 31 s on 16 vCPUs (Intel Xeon)."]}}